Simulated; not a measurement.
{"formula": "SrPdAuGa2", "space_group": "I-4m2", "property": "Bader charges", "method": {"name": "r²SCAN, with Bader's analysis of the density", "program": "our DFT code", "known_error": "In our tests on over 100 crystals, our DFT code's and VASP's mean charges of an element differed by 0.01 e in the median, and by about 0.3 e at most, in perchlorates, where our DFT code's match a calculation with all the electrons."}, "notes": ["A Bader charge is not an oxidation state: in a salt it's usually smaller, and in an alloy it also counts how the atoms share the space.", "Our own script averages the atoms' charges, and gives any maximum of the density on a bond between two like atoms of a non-metal or metalloid to those atoms.", "Electrons between the atoms, as in an electride, count as an atom's unless the density has a maximum there.", "The values leave out spin–orbit coupling."], "structure": {"cell": {"a": 4.559, "c": 10.028}, "sites": [["Sr", "2a", 0, 0, 0], ["Pd", "2c", 0, 0.5, 0.25], ["Au", "2d", 0, 0.5, 0.75], ["Ga", "4e", 0, 0, 0.3685]], "relaxed_in": "r²SCAN", "starting_structure": "a calculated one from the Alexandria database"}, "values": {"mean_charges_e": {"Sr": 1.44, "Pd": -0.72, "Au": -1.0, "Ga": 0.14}, "mean_basin_volumes_Å3": {"Sr": 18.8, "Pd": 22.8, "Au": 25.9, "Ga": 18.4}}, "ground_state": {"method": "r²SCAN", "program": "our DFT code", "energy_above_hull_meV_per_atom": 41, "magnetic_order": "none"}, "notes_on_the_results": {"notes": ["The remaining notes are on the crystal's structure and ground state.", "The crystal lies 41 meV per atom above another structure of this formula, one from OQMD in space group P4/nmm."]}, "run_times": {"this_property": ["Our DFT code, r²SCAN single point with Bader charges (5 atoms, 864 k-points): 20 s on 4 vCPUs (Intel Xeon)."]}}